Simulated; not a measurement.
{"material": "amorphous Y₂O₃", "defect": "N in place of O", "method": "These results are calculated by density functional theory, in the hybrid HSE06 unless a key names another functional. The film is modelled by 6 periodic cells, with no surface, which were chosen from 12 for a low energy and a wide gap. First the learned potential PET-MAD-S 1.6 quenched them from the melt at about 600 K/ps, with springs to keep hot anions from pairing. r²SCAN then aged each by keeping whichever of over 100 local disturbances lowered it, and r²SCAN+rVV10 relaxed it to zero stress. Plain r²SCAN then relaxed its atoms once more. Each site is a random O atom of a cell. The film only relaxes about the defect, and isn't melted or annealed with it, so an impurity that was there during growth may be bonded otherwise. Our plane-wave PAW DFT code relaxed each charge at fixed volume and spin, first in r²SCAN (500 eV) from distorted starts and from the neighbouring charges' structures, and then in HSE06 (450 eV) from the best of those, at the k-point (¼, ¼, ¼), with Γ too for the band edges. Spin–orbit coupling and zero-point motion are left out. Charged cells have Kumagai and Oba's correction, and vertical levels that of Gake et al., both in our own code, with the film's dielectric constants from perturbation theory in r²SCAN, at Γ in one to three of its cells.", "known_error": "In our tests, mostly on vacancies, H and main-group guests in oxides and nitrides, a site's thermodynamic level in HSE06 moved by 0.05 eV in VASP at the same structures (root mean square), by 0.2 in a cell four times as large, and by 0.2 with 60% more starts, which moved a mean of six sites by 0.1. Most hardly moved, and a few by 1 eV or more. Those starts moved HSE06's vertical levels by 0.4 eV, and formation energies in both HSE06 and r²SCAN by 0.2, apart from two sites in Si₃N₄. Where we compared them, HSE06's gaps of such cells lay from about 1.5 eV under measured ones (SiO₂ and AlN) to about 1 over (Nb₂O₅), so whether a level near an edge is in a real film's gap isn't settled.", "check_against_measurements": "In HSE06, eleven vertical levels in amorphous oxides were 0.9 eV from measured absorption, photoemission and detrapping energies (root mean square), which misses our bar of 0.6, though an absorption also has the attraction that these leave out. The error in a change was 1.2 eV, against 2.1 for predicting none. HSE06's thermodynamic levels in two silicate glasses failed against redox potentials in melts: under 80% of pairs were in order, and changes were worse than predicting none. A melt compensates each charge and these cells don't, and the errors follow the defect's charge, by about 1 eV for each unit.", "definitions": "A level is the Fermi level at which two relaxed charges are equal in energy, whatever barrier lies between them. A vertical level keeps the atoms of its first charge, and has no attraction between electron and hole. Each method's edges are its own highest filled and lowest empty levels of the same cell with nothing added. They can be tail states, and they and the film's own traps can lie on the miscoordinated atoms that a fast quench leaves. U is the level at which a charge gains an electron less that at which it loses one. It is given only at sites where every carrier is on or beside the defect, so its mean needn't be the difference of the mean levels. A carrier counts as spread if under about half of it lies in a sphere of 15 atoms' volume. So small a cell can't hold a shallow, hydrogen-like state. A state with no unpaired electron is spin-restricted. Each method has its own state of each charge, which is the lowest that it found, except that one with a spread carrier has to be 0.7 eV lower to count, and one with a carrier trapped elsewhere 0.5 eV. Charges that weren't tried can be lower, as the film itself can trap further carriers. A bond is any contact within 0.45 Å of the covalent radii's sum that no third atom bridges at over 80°. Formation energies have the Fermi level at the method's own valence edge, and exchange atoms with N₂ molecules and O₂ molecules. They leave out what the glass itself gained, where undoing the defect shows a gain. An atom's spin or share is that in its Voronoi cell.", "charges_tried": ["+1", "0", "−1"], "site": "2 of 6", "place_angstrom": [9.55, 3.8, 3.85], "bonds_of_the_O_that_was_there_in_r2scan": "Y at 2.33, Y at 2.35, Y at 2.38, Y at 2.46, Y at 2.70 Å", "the_host_cells_atoms_by_number_of_bonds_in_r2scan": {"O": {"3": 4, "4": 47, "5": 11, "6": 1}, "Y": {"5": 3, "6": 27, "7": 12}}, "structure_before_relaxing_made_from_the_r2scan_host": {"lattice_angstrom": [[11.455, 0.092, 0.089], [0.092, 11.572, -0.126], [0.09, -0.124, 11.455]], "positions_angstrom": {"O1": [4.15, 7.59, 1.45], "O2": [3.32, 0.15, 6.39], "O3": [8.5, 4.75, 6.51], "O4": [3.83, 10.41, 1.2], "O5": [8.92, -0.12, 9.25], "O6": [6.04, 8.79, 7.03], "O7": [9.26, 0.54, 0.74], "O8": [3.21, 8.21, 4.24], "O9": [7.37, 13.41, 3.68], "O10": [1.26, 9.61, 11.35], "O11": [6.5, 11.57, 6.21], "O12": [5.16, 11.05, 3.72], "O13": [8.3, 5.73, 9.24], "O14": [3.01, 2.7, 5.67], "O15": [9.29, 10.28, 6.3], "O16": [1.17, 6.9, 1.52], "O17": [6.45, 7.54, 3.89], "O18": [9.6, 9.3, 11.13], "O19": [0.4, 8.62, 5.49], "O20": [8.01, 2.88, 9.54], "O21": [9.29, 7.41, 6.0], "O22": [3.98, 9.68, 9.86], "O23": [5.86, 2.96, 6.08], "O24": [5.26, 3.22, 8.71], "O25": [3.63, 4.9, 2.21], "O26": [6.92, 2.19, 1.05], "O27": [11.32, 3.53, 6.54], "O28": [2.97, 9.13, 7.36], "O29": [8.6, 8.38, 8.49], "O30": [8.04, 9.95, 3.77], "O31": [5.69, 5.8, 7.68], "O32": [11.65, 6.33, 7.05], "O33": [6.07, 7.44, 9.97], "O34": [3.59, 5.32, 4.93], "O35": [9.76, 6.69, 3.42], "O36": [2.46, 3.6, 8.33], "O37": [0.7, 0.8, 0.2], "O38": [7.3, 8.3, 1.05], "O39": [4.67, 4.47, 11.12], "O40": [4.44, 2.32, 3.11], "O41": [-0.59, 4.27, 9.55], "O42": [10.25, 3.59, 0.99], "O43": [6.17, 0.18, 9.04], "O44": [7.22, 5.12, 11.94], "O45": [0.8, 5.19, 4.1], "O46": [1.7, 10.59, 3.31], "O47": [2.89, 6.92, 9.91], "O48": [2.9, 0.8, 9.14], "O49": [0.15, 7.43, 9.55], "O50": [6.61, 10.89, 0.46], "O51": [6.46, 4.93, 3.2], "O52": [9.9, 0.8, 3.59], "O53": [0.5, 0.48, 5.97], "O54": [8.9, 1.73, 6.65], "O55": [0.16, 10.06, 8.44], "O56": [1.88, 4.11, 11.0], "O57": [9.65, 6.49, 0.62], "O58": [10.59, 9.57, 2.28], "O59": [4.03, 1.57, 0.29], "O60": [0.95, 2.18, 3.07], "O61": [2.92, 6.2, 7.37], "O62": [-0.2, 1.56, 8.88], "Y63": [9.75, 3.48, 7.99], "Y64": [6.03, 9.42, 4.78], "Y65": [4.6, 6.49, 3.45], "Y66": [7.4, 3.78, 4.8], "Y67": [0.33, 2.67, 10.79], "Y68": [7.76, 6.56, 2.3], "Y69": [6.23, 4.97, 9.73], "Y70": [1.9, -1.37, 5.56], "Y71": [1.86, 8.81, 9.34], "Y72": [5.47, 3.79, 1.54], "Y73": [1.27, 5.49, 8.82], "Y74": [7.63, 10.21, 7.83], "Y75": [5.14, 0.53, 1.92], "Y76": [10.67, 8.26, 7.6], "Y77": [8.28, 7.58, 10.51], "Y78": [7.5, 0.82, 10.76], "Y79": [4.35, 10.89, 8.0], "Y80": [6.79, 1.95, 7.79], "Y81": [10.51, 11.75, 7.42], "Y82": [4.1, 4.32, 6.89], "Y83": [-0.35, 5.28, 2.22], "Y84": [9.95, 8.81, 4.38], "Y85": [8.99, 4.65, -0.48], "Y86": [1.83, 1.78, 7.3], "Y87": [1.93, 6.74, 5.53], "Y88": [11.24, 8.05, 11.92], "Y89": [11.06, 2.31, 4.8], "Y90": [4.47, 7.55, 8.27], "Y91": [2.95, 5.94, 0.39], "Y92": [11.67, 0.2, 2.39], "Y93": [2.51, 8.91, 2.22], "Y94": [10.78, 11.05, 10.46], "Y95": [3.64, 2.83, 10.08], "Y96": [8.29, 11.86, 4.87], "Y97": [7.64, 6.74, 7.28], "Y98": [2.63, 3.6, 3.69], "Y99": [5.28, 8.99, 0.15], "Y100": [8.83, 2.24, 2.2], "Y101": [10.34, 5.51, 5.44], "Y102": [4.73, 1.3, 5.06], "Y103": [2.81, -0.21, 11.18], "Y104": [8.48, 10.14, 1.53], "N105": [9.55, 3.8, 3.85]}}, "gap_in_hse06_ev": 5.22, "gap_in_r2scan_ev": 4.22, "levels": [{"charges": "+1/0", "above_valence_edge_in_hse06_ev": 2.61, "below_conduction_edge_in_hse06_ev": 2.61, "above_valence_edge_in_r2scan_ev": 1.61}, {"charges": "0/−1", "above_valence_edge_in_hse06_ev": 1.81, "below_conduction_edge_in_hse06_ev": 3.41, "above_valence_edge_in_r2scan_ev": 1.03}, {"charges": "+1/−1", "above_valence_edge_in_hse06_ev": 2.21, "below_conduction_edge_in_hse06_ev": 3.01, "above_valence_edge_in_r2scan_ev": 1.32}], "vertical_levels": [{"from_charge": "0", "to_charge": "+1", "above_valence_edge_in_hse06_ev": 0.06, "below_conduction_edge_in_hse06_ev": 5.16}, {"from_charge": "0", "to_charge": "−1", "above_valence_edge_in_hse06_ev": 3.09, "below_conduction_edge_in_hse06_ev": 2.13}, {"from_charge": "−1", "to_charge": "0", "above_valence_edge_in_hse06_ev": 0.6, "below_conduction_edge_in_hse06_ev": 4.62}], "u_by_charge_in_hse06_ev": {"0": -0.81}, "gained_by_the_glass_itself_in_hse06_ev": 0.01, "states_in_hse06": [{"charge": "+1", "unpaired_electrons": 0, "carriers": "on or beside the defect", "lowest_of_the_charges_tried_at_fermi_levels": "below 2.21 eV", "formation_energy_in_hse06_ev": 2.84, "formation_energy_in_r2scan_ev": 3.85, "correction_included_in_hse06_ev": 0.09, "bonds_of_the_added_N": "O at 1.49, Y at 2.34, Y at 2.38, Y at 2.40, Y at 2.49, Y at 2.58 Å", "new_bonds_between_anions": ["O35–N105 at 1.49 Å"], "unpaired_electrons_tried_in_either_method": [0, 2], "starts": {"HSE06": 1, "r²SCAN": 18}, "largest_force_ev_per_angstrom": 0.023, "relaxed_positions_of_atoms_that_moved_over_0.15_angstrom": {"O3": [8.67, 4.67, 6.53], "O6": [5.81, 9.08, 7.08], "O7": [9.17, 0.33, 0.82], "O8": [3.27, 8.36, 4.27], "O11": [6.59, 11.7, 6.21], "O13": [8.18, 5.65, 9.26], "O14": [3.13, 2.82, 5.87], "O16": [1.29, 7.16, 1.6], "O17": [6.55, 7.68, 3.86], "O18": [9.61, 9.18, 11.24], "O20": [8.15, 2.68, 9.49], "O21": [9.37, 7.32, 5.85], "O23": [6.01, 3.06, 6.04], "O25": [3.72, 4.96, 2.3], "O27": [11.5, 3.57, 6.6], "O28": [2.84, 9.0, 7.33], "O30": [8.0, 10.12, 3.81], "O31": [5.76, 5.95, 7.62], "O34": [3.76, 5.47, 4.98], "O35": [9.45, 5.23, 3.47], "O36": [2.13, 3.42, 9.05], "O38": [7.18, 8.19, 0.93], "O39": [4.52, 4.37, 11.16], "O42": [10.16, 3.28, 0.87], "O45": [0.96, 5.31, 4.15], "O46": [1.44, 10.58, 3.25], "O54": [9.13, 1.71, 6.59], "O56": [1.37, 4.27, 11.93], "O57": [9.49, 6.37, 0.48], "O58": [9.73, 8.33, 2.47], "O59": [3.88, 1.49, 0.32], "O60": [0.95, 2.52, 3.15], "O61": [2.97, 6.04, 7.43], "Y63": [9.86, 3.36, 8.03], "Y65": [4.72, 6.61, 3.41], "Y66": [7.53, 3.89, 4.71], "Y67": [0.5, 2.74, 10.64], "Y68": [7.91, 6.57, 2.22], "Y69": [6.07, 5.17, 9.86], "Y82": [4.35, 4.43, 6.83], "Y83": [-0.04, 4.52, 2.22], "Y84": [9.87, 8.93, 4.54], "Y85": [8.92, 4.49, -0.5], "Y87": [2.07, 6.86, 5.6], "Y88": [11.14, 7.77, 12.03], "Y89": [11.03, 2.26, 4.98], "Y91": [2.86, 5.93, 0.52], "Y92": [11.9, 0.66, 2.39], "Y94": [10.75, 10.91, 10.6], "Y95": [3.88, 2.62, 10.05], "Y97": [7.79, 6.54, 7.27], "Y98": [2.78, 3.77, 3.85], "Y100": [8.77, 2.08, 2.13], "Y101": [10.58, 5.42, 5.49], "Y104": [8.33, 9.93, 1.58], "N105": [9.72, 3.81, 3.8]}}, {"charge": "0", "unpaired_electrons": 1, "carriers": "on or beside the defect", "formation_energy_in_hse06_ev": 5.46, "formation_energy_in_r2scan_ev": 5.46, "bonds_of_the_added_N": "Y at 2.42, Y at 2.45, Y at 2.48, Y at 2.48, Y at 2.49 Å", "atoms_with_most_spin": [{"atom": "N105", "spin": 0.81}, {"atom": "O35", "spin": 0.11, "from_the_added_atom_angstrom": 2.7, "bonds": "Y at 2.26, Y at 2.34, Y at 2.40, Y at 2.41 Å"}], "unpaired_electrons_tried_in_either_method": [1], "starts": {"HSE06": 1, "r²SCAN": 19}, "largest_force_ev_per_angstrom": 0.027, "relaxed_positions_of_atoms_that_moved_over_0.15_angstrom": {"O6": [5.89, 8.98, 7.08], "O10": [1.16, 9.59, 11.46], "O25": [3.75, 5.01, 2.23], "O34": [3.72, 5.45, 4.99], "O42": [10.22, 3.5, 0.87], "O45": [0.92, 5.45, 4.24], "O46": [1.57, 10.63, 3.24], "O52": [10.04, 0.92, 3.53], "O57": [9.51, 6.52, 0.54], "O58": [10.46, 9.45, 2.29], "O60": [0.92, 3.03, 2.93], "Y83": [-0.16, 4.99, 2.36], "Y87": [1.99, 6.85, 5.62], "Y89": [11.31, 2.34, 4.68], "Y92": [11.4, -0.18, 2.2], "Y98": [2.79, 3.81, 3.75], "Y104": [8.34, 10.07, 1.52]}}, {"charge": "−1", "unpaired_electrons": 0, "lowest_of_the_charges_tried_at_fermi_levels": "above 2.21 eV", "formation_energy_in_hse06_ev": 7.26, "formation_energy_in_r2scan_ev": 6.49, "correction_included_in_hse06_ev": 0.09, "bonds_of_the_added_N": "Y at 2.34, Y at 2.35, Y at 2.35, Y at 2.38, Y at 2.46 Å", "unpaired_electrons_tried_in_either_method": [0], "starts": {"HSE06": 1, "r²SCAN": 11}, "largest_force_ev_per_angstrom": 0.028, "relaxed_positions_of_atoms_that_moved_over_0.15_angstrom": {"Y83": [-0.51, 5.12, 2.31]}}]}